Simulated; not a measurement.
{"molecule": "Mn(iPr-amd)2", "what": "The cross section and rate for the ionisation of bis(N,N'-diisopropylacetamidinato)manganese by electrons, with its polarisability, in the gas", "formula": "C16H34MnN4", "ligands": {"iPr-amd": "N,N'-diisopropylacetamidinato"}, "about": "Each species is calculated as one molecule in vacuum, in its lowest form found. Molecules are chosen to fill series, and some have never been made.", "series": ["The ions of M(iPr-amd)2, in the gas", "The ions of MnX2, in the gas"], "method": {"structure": "The lowest form found of the neutral, a sextet, from starts that the learned potential OrbMol-v2 proposed. It was relaxed in ωB97X-D3(BJ), in PySCF.", "cross_section": "The binary-encounter-Bethe (BEB) model of Kim and Rudd (Phys. Rev. A 50, 3954), a formula with no fitted constant, on the binding and kinetic energies of Hartree–Fock orbitals from PySCF 2.15.1. Those are in def2-TZVP. The level with the largest share (99%) of the orbital that ωB97X-D3(BJ)'s ion lacks is moved to ωB97M-V's vertical ionisation energy, as is any that lies above that, and the others keep Hartree–Fock's energies, which are often too deep. The rates depend strongly on those levels, so they're rougher than the peak. It's the total over all the ions that a collision gives, but leaves out excitation followed by autoionisation. Orbitals of like energies are listed together. Atoms beyond Ne have that basis uncontracted, and SBKJC core potentials, after Huo and Kim (Chem. Phys. Lett. 319, 576). Ionisation from those cores is left out.", "on_G₀W₀'s_levels": "The same sum, on ωB97X-D3(BJ)'s orbitals in that basis, with their binding energies from PySCF's G₀W₀ (density-fitted, by analytic continuation), and with no level moved. Each estimates a band of the photoelectron spectrum, without spin–orbit coupling, though beyond about 20 eV a real band often breaks up into satellites. Levels that DFT puts deeper than 40 eV only keep DFT's energies, and are marked so. A level's make-up is Löwdin's, in the free atoms' orbitals. Each spin has levels of its own, which only roughly stand for the ion's multiplets.", "dipole_and_polarisability": "ωB97M-V without its VV10 term, in PySCF, with all electrons in x2c-TZVPPall and diffuse functions. The polarisability is the electronic part alone, from the dipole in small static fields."}, "checks_against_measurements": ["On 1 measured peak cross section of a transition metal's compound, BEB on Hartree–Fock's levels is off by 0.30 Å² (2.0%), but that is too few to judge. BEB on G₀W₀'s levels is off by 9.7%.", "The rates, and the cross sections away from the peak, aren't checked.", "On 23 measured first photoelectron bands of transition metals' compounds (mostly closed shells), G₀W₀ is off by a mean of 0.25 eV (2.6%) and at most 0.7 eV, which passes the limit of 5% that was set beforehand. Their deeper levels aren't checked.", "On 16 measured polarisabilities (of hydrides, halides, three metallocenes and OsO4), ωB97M-V is off by a mean of 0.31 Å³ (3.6%), which passes the limit of 6% that was set beforehand, as do its trends. It had no case like this one, so this counts as unchecked."], "doubts": ["Some of these results are doubtful; see the notes after them."], "vertical_ionisation_energy_eV": {"ωB97M-V": 6.88, "PBE0-D3(BJ)": 6.55, "r²SCAN-D4": 6.26, "B2GP-PLYP-D3(BJ)": 6.98}, "Hartree–Fock_orbitals_[binding_eV,kinetic_eV,electrons]": [[8.1, 47.4, 3, "moved to the ionisation energy"], [8.3, 45.1, 1], [10.1, 78.4, 2], [10.3, 52.8, 1], [10.5, 46.3, 1], [11.4, 41.8, 4], [11.9, 36.7, 4], [12.7, 38.5, 4], [13.1, 32.4, 7], [13.2, 37.9, 3], [13.3, 31.4, 2], [13.6, 35.7, 4], [14.0, 101.4, 1], [14.2, 33.1, 3], [14.3, 28.2, 8], [14.5, 76.3, 1], [14.8, 28.9, 2], [14.8, 32.7, 2], [14.9, 123.7, 1], [14.9, 159.0, 1], [15.2, 28.9, 2], [15.2, 33.4, 1], [15.2, 55.8, 2], [15.3, 65.8, 1], [15.5, 27.3, 2], [15.8, 64.7, 2], [16.0, 36.7, 2], [16.2, 27.9, 5], [16.4, 27.6, 3], [16.7, 49.4, 2], [17.4, 33.4, 3], [17.7, 42.5, 1], [18.1, 30.4, 2], [18.2, 33.7, 2], [19.1, 36.5, 4], [20.7, 38.5, 4], [22.4, 39.6, 4], [25.0, 34.9, 8], [26.6, 37.1, 4], [26.8, 42.6, 4], [28.5, 37.6, 4], [31.3, 46.0, 4], [33.9, 48.2, 4], [58.3, 91.7, 3], [72.8, 94.5, 3], [97.2, 50.2, 1], [109.2, 51.1, 1], [305.6, 435.9, 32], [421.8, 601.8, 8]], "BEB_cross_section_Å²": {"8 eV": 0.409, "10 eV": 1.29, "12 eV": 2.48, "15 eV": 6.37, "20 eV": 17.0, "30 eV": 33.5, "50 eV": 48.0, "70 eV": 51.5, "100 eV": 50.8, "200 eV": 41.0, "500 eV": 24.4, "1000 eV": 14.9}, "its_peak": {"eV": 78, "Å²": 51.8}, "BEB_rate_coefficient_for_Maxwellian_electrons_m³_per_s": {"kT = 2 eV": {"value": 1.8e-15, "with_the_methods'_highest_and_lowest_ionisation_energies": [1.7e-15, 2.4e-15]}, "kT = 3 eV": {"value": 1.1e-14, "with_the_methods'_highest_and_lowest_ionisation_energies": [1.1e-14, 1.3e-14]}, "kT = 5 eV": {"value": 6.5e-14, "with_the_methods'_highest_and_lowest_ionisation_energies": [6.4e-14, 7e-14]}, "kT = 10 eV": {"value": 3.4e-13, "with_the_methods'_highest_and_lowest_ionisation_energies": [3.4e-13, 3.5e-13]}}, "on_G₀W₀'s_levels": {"G₀W₀_levels_[binding_eV,kinetic_eV,electrons,make-up]": [[7.1, 60.3, 1, "81% N 2p"], [7.2, 48.4, 2, "86% N 2p"], [7.4, 47.8, 1, "82% N 2p"], [7.9, 119.6, 2, "42% Mn 3d, 35% N 2p"], [8.8, 79.2, 1, "51% N 2p, 20% Mn 3d"], [9.2, 48.4, 1, "61% N 2p, 22% C 2p"], [9.7, 129.2, 1, "68% Mn 3d"], [10.1, 44.4, 3, "49% N 2p"], [10.5, 71.0, 1, "30% C 2p, 29% N 2p"], [10.5, 158.7, 1, "92% Mn 3d"], [10.8, 42.8, 1, "48% C 2p, 27% N 2p"], [10.8, 83.3, 1, "35% Mn 3d, 32% C 2p"], [10.8, 94.6, 1, "44% Mn 3d, 26% C 2p"], [10.9, 37.0, 2, "59% C 2p, 24% N 2p"], [11.5, 51.1, 2, "56% C 2p, 25% H 1s"], [11.8, 38.9, 2, "59% C 2p, 22% H 1s"], [12.0, 48.5, 2, "49% C 2p, 22% H 1s"], [12.2, 32.7, 7, "58% C 2p, 31% H 1s"], [12.2, 35.6, 3, "57% C 2p, 30% H 1s"], [12.5, 35.9, 4, "48% C 2p, 31% H 1s"], [12.6, 61.1, 2, "31% C 2p, 24% Mn 3d"], [13.3, 31.1, 6, "55% C 2p, 35% H 1s"], [13.5, 28.3, 6, "58% C 2p, 37% H 1s"], [13.8, 29.8, 4, "64% C 2p, 31% H 1s"], [14.1, 29.8, 4, "67% C 2p, 24% H 1s"], [14.4, 28.9, 4, "60% C 2p, 32% H 1s"], [15.0, 28.4, 12, "63% C 2p, 23% H 1s"], [15.7, 34.9, 4, "59% C 2p"], [16.4, 30.7, 4, "56% C 2p, 22% N 2p"], [17.0, 35.4, 4, "47% C 2p"], [18.5, 39.4, 4, "31% C 2p, 28% H 1s"], [19.8, 40.6, 4, "30% C 2s, 23% N 2p"], [22.0, 35.8, 8, "48% C 2s, 33% H 1s"], [23.1, 38.0, 4, "43% C 2s, 27% H 1s"], [23.1, 43.8, 4, "36% C 2s, 24% C 2p"], [24.6, 38.6, 4, "59% C 2s"], [26.3, 46.3, 4, "32% N 2s, 32% C 2s"], [28.4, 48.9, 4, "40% N 2s, 36% C 2s"], [53.6, 91.8, 3, "100% Mn 3p", "DFT's"], [60.1, 94.0, 3, "100% Mn 3p", "DFT's"], [86.5, 50.1, 1, "99% Mn 3s", "DFT's"], [92.6, 50.9, 1, "99% Mn 3s", "DFT's"], [279.6, 435.5, 32, "99% C 1s", "DFT's"], [390.9, 601.3, 8, "100% N 1s", "DFT's"]], "BEB_cross_section_Å²": {"8 eV": 0.308, "10 eV": 1.42, "12 eV": 3.26, "15 eV": 9.22, "20 eV": 22.4, "30 eV": 41.2, "50 eV": 56.7, "70 eV": 60.0, "100 eV": 58.5, "200 eV": 46.7, "500 eV": 27.6, "1000 eV": 16.8}, "its_peak": {"eV": 74, "Å²": 60.1}, "BEB_rate_coefficient_for_Maxwellian_electrons_m³_per_s": {"kT = 2 eV": 2.2e-15, "kT = 3 eV": 1.4e-14, "kT = 5 eV": 8.4e-14, "kT = 10 eV": 4.2e-13}, "agreement": "Its first level, at 7.13 eV, is 4% above ωB97M-V's vertical ionisation energy. Its peak is 16% above that on Hartree–Fock's levels, and its rate at kT = 3 eV is 30% above theirs."}, "in_ωB97M-V": {"dipole_moment_D": 0.09, "mean_polarisability_Å³": 38.5}, "atoms_in_ωB97X-D3(BJ)_Å": "Mn 0.000 0.000 0.000; C 0.781 -0.511 -3.996; C -0.465 0.114 -3.357; C -0.370 1.640 -3.349; N -0.623 -0.339 -1.989; C -1.310 -1.421 -1.634; C -2.104 -2.242 -2.624; N -1.230 -1.688 -0.334; C -1.974 -2.728 0.349; C -1.244 -3.051 1.653; C -3.418 -2.291 0.621; H 1.675 -0.241 -3.410; H 0.711 -1.610 -4.011; H 0.924 -0.160 -5.032; H -1.346 -0.166 -3.964; H 0.491 1.959 -2.737; H -0.237 2.042 -4.367; H -1.278 2.082 -2.911; H -1.479 -2.519 -3.485; H -2.949 -1.649 -3.007; H -2.503 -3.158 -2.173; H -1.998 -3.654 -0.258; H -1.192 -2.151 2.288; H -1.760 -3.844 2.219; H -0.213 -3.379 1.447; H -3.980 -3.067 1.166; H -3.420 -1.369 1.226; H -3.951 -2.076 -0.319; C -0.532 4.025 0.882; C -0.817 2.787 1.739; C -2.287 2.378 1.643; N -0.012 1.658 1.314; C 1.269 1.475 1.618; C 2.054 2.357 2.563; N 1.811 0.433 0.995; C 3.159 -0.046 1.232; C 3.696 -0.636 -0.073; C 3.177 -1.090 2.355; H -1.163 4.878 1.181; H 0.522 4.331 0.966; H -0.733 3.798 -0.178; H -0.609 3.038 2.797; H -2.485 1.497 2.273; H -2.955 3.195 1.959; H -2.535 2.112 0.601; H 2.557 1.750 3.329; H 2.834 2.898 2.005; H 1.415 3.093 3.064; H 3.823 0.790 1.522; H 3.048 -1.464 -0.405; H 4.719 -1.027 0.051; H 3.704 0.126 -0.868; H 2.525 -1.937 2.085; H 2.797 -0.665 3.298; H 4.194 -1.476 2.534", "notes_on_the_results": {"doubts": ["In ωB97M-V, Mn(iPr-amd)2⁺ at the neutral's structure is a mixture of spins (⟨S²⟩ is 6.96, against 6.00 for a pure quintet), and no energy is corrected for that."]}, "run_times": ["ωB97X-D3(BJ) relaxations of a neutral species, with its vibrations, and its single points in four functionals and with spin–orbit coupling, and its ions at that structure, its Hartree–Fock orbitals and its dipole in small fields, in PySCF (55 atoms): 28,459 s on 32 vCPUs (AMD EPYC).", "ωB97X-D3(BJ) single points of a neutral and its cation, with the neutral's Hartree–Fock orbitals and G0W0 levels, in PySCF (55 atoms): 6,565 s on 60 vCPUs (Intel Xeon)."]}